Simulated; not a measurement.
{"series": "Ions by the loss of X from HfCl3X, in the gas", "what_changes": "the ligand X", "about": "These values are gathered from the members' own records, and the series may have further members that aren't given here. A pair of members is compared in the methods that have both. The methods disagree on it if two put it in opposite orders, each by more than any stated margin, and it's otherwise too close to tell if one is within that margin. Signs are counted likewise. A percentage is null where the mean size is within the margin. Agreement between methods doesn't show that they're right.", "quantities": [{"quantity": "the threshold at 0 K of dissociative attachment, with the electron on what is lost, in eV", "methods_and_checks": ["A threshold is the least energy that an electron has to bring for the parts at rest, with no barrier or resonance calculated, and a negative one means that the step gives out energy. Single points in PySCF, in a triple-zeta basis with diffuse functions (quadruple zeta for CCSD(T)), on ωB97X-D3(BJ) structures, with a shared spin–orbit shift and, unless the value is vertical, zero-point energy. A member may never have been made. Each ion has the lowest form that any start reached. Other isomers weren't searched for, and may lie lower. Thresholds of attachment aren't checked against measurements."], "members": [{"member": "e⁻ + HfCpCl3 → HfCl3 + Cp⁻ (X = Cp)", "ωB97M-V": 2.77, "PBE0-D3(BJ)": 2.71, "r²SCAN-D4": 2.62, "B2GP-PLYP-D3(BJ)": 2.86}, {"member": "e⁻ + HfHCl3 → HfCl3 + H⁻ (X = H)", "ωB97M-V": 2.52, "PBE0-D3(BJ)": 2.54, "r²SCAN-D4": 2.48, "B2GP-PLYP-D3(BJ)": 2.68, "CCSD(T)": 2.53}, {"member": "e⁻ + HfMeCl3 → HfCl3 + CH3⁻ (X = Me)", "ωB97M-V": 3.36, "PBE0-D3(BJ)": 3.39, "r²SCAN-D4": 3.33, "B2GP-PLYP-D3(BJ)": 3.4, "CCSD(T)": 3.28}, {"member": "e⁻ + HfEtCl3 → HfCl3 + C2H5⁻ (X = Et)", "ωB97M-V": 3.44, "PBE0-D3(BJ)": 3.48, "r²SCAN-D4": 3.41, "B2GP-PLYP-D3(BJ)": 3.53, "CCSD(T)": 3.39}, {"member": "e⁻ + Hf(iPr)Cl3 → HfCl3 + iPr⁻ (X = iPr, isopropyl)", "ωB97M-V": 3.33, "PBE0-D3(BJ)": 3.34, "r²SCAN-D4": 3.23, "B2GP-PLYP-D3(BJ)": 3.42, "CCSD(T)": 3.27}, {"member": "e⁻ + Hf(tBu)Cl3 → HfCl3 + tBu⁻ (X = tBu, tert-butyl)", "ωB97M-V": 3.13, "PBE0-D3(BJ)": 3.1, "r²SCAN-D4": 2.96, "B2GP-PLYP-D3(BJ)": 3.21}, {"member": "e⁻ + Hf(CH2tBu)Cl3 → HfCl3 + CH2tBu⁻ (X = CH2tBu, neopentyl)", "ωB97M-V": 3.19, "PBE0-D3(BJ)": 3.23, "r²SCAN-D4": 3.11, "B2GP-PLYP-D3(BJ)": 3.28}, {"member": "e⁻ + Hf(CH2SiMe3)Cl3 → HfCl3 + CH2SiMe3⁻ (X = CH2SiMe3, trimethylsilylmethyl)", "ωB97M-V": 2.72, "PBE0-D3(BJ)": 2.78, "r²SCAN-D4": 2.68, "B2GP-PLYP-D3(BJ)": 2.84}, {"member": "e⁻ + Hf(CH2Ph)Cl3 → HfCl3 + CH2Ph⁻ (X = CH2Ph, benzyl)", "note": "Hf(CH2Ph)Cl3 has 1 further Hf–C contact at a bonding distance (2.53 Å).", "ωB97M-V": 2.18, "PBE0-D3(BJ)": 2.11, "r²SCAN-D4": 2.01, "B2GP-PLYP-D3(BJ)": 2.3}, {"member": "e⁻ + Hf(CF3)Cl3 → HfCl3 + CF3⁻ (X = CF3, trifluoromethyl)", "ωB97M-V": 1.39, "PBE0-D3(BJ)": 1.51, "r²SCAN-D4": 1.48, "B2GP-PLYP-D3(BJ)": 1.48}, {"member": "e⁻ + Hf(vinyl)Cl3 → HfCl3 + C2H3⁻ (X = vinyl, vinyl)", "ωB97M-V": 3.05, "PBE0-D3(BJ)": 3.13, "r²SCAN-D4": 3.07, "B2GP-PLYP-D3(BJ)": 3.2, "CCSD(T)": 3.04}, {"member": "e⁻ + HfPhCl3 → HfCl3 + Ph⁻ (X = Ph)", "ωB97M-V": 2.73, "PBE0-D3(BJ)": 2.84, "r²SCAN-D4": 2.77, "B2GP-PLYP-D3(BJ)": 2.93}, {"member": "e⁻ + Hf(SiH3)Cl3 → HfCl3 + SiH3⁻ (X = SiH3, silyl)", "ωB97M-V": 1.23, "PBE0-D3(BJ)": 1.3, "r²SCAN-D4": 1.23, "B2GP-PLYP-D3(BJ)": 1.46, "CCSD(T)": 1.27}, {"member": "e⁻ + Hf(SiMe3)Cl3 → HfCl3 + SiMe3⁻ (X = SiMe3, trimethylsilyl)", "ωB97M-V": 1.83, "PBE0-D3(BJ)": 1.94, "r²SCAN-D4": 1.84, "B2GP-PLYP-D3(BJ)": 2.03}, {"member": "e⁻ + Hf(SiCl3)Cl3 → HfCl3 + SiCl3⁻ (X = SiCl3, trichlorosilyl)", "ωB97M-V": -0.22, "PBE0-D3(BJ)": -0.07, "r²SCAN-D4": -0.1, "B2GP-PLYP-D3(BJ)": 0.03}, {"member": "e⁻ + Hf(GeH3)Cl3 → HfCl3 + GeH3⁻ (X = GeH3, germyl)", "ωB97M-V": 0.99, "PBE0-D3(BJ)": 1.05, "r²SCAN-D4": 0.97, "B2GP-PLYP-D3(BJ)": 1.25, "CCSD(T)": 1.05}, {"member": "e⁻ + HfFCl3 → HfCl3 + F⁻ (X = F)", "ωB97M-V": 3.52, "PBE0-D3(BJ)": 3.49, "r²SCAN-D4": 3.58, "B2GP-PLYP-D3(BJ)": 3.5, "CCSD(T)": 3.52}, {"member": "e⁻ + HfCl4 → HfCl3 + Cl⁻ (X = Cl)", "ωB97M-V": 1.64, "PBE0-D3(BJ)": 1.66, "r²SCAN-D4": 1.67, "B2GP-PLYP-D3(BJ)": 1.74, "CCSD(T)": 1.67}, {"member": "e⁻ + HfCl3Br → HfCl3 + Br⁻ (X = Br)", "ωB97M-V": 1.22, "PBE0-D3(BJ)": 1.25, "r²SCAN-D4": 1.25, "B2GP-PLYP-D3(BJ)": 1.37, "CCSD(T)": 1.24}, {"member": "e⁻ + HfCl3I → HfCl3 + I⁻ (X = I)", "ωB97M-V": 0.67, "PBE0-D3(BJ)": 0.73, "r²SCAN-D4": 0.7, "B2GP-PLYP-D3(BJ)": 0.92, "CCSD(T)": 0.71}, {"member": "e⁻ + HfCl3(NCO) → HfCl3 + NCO⁻ (X = NCO, isocyanato)", "ωB97M-V": 1.94, "PBE0-D3(BJ)": 1.99, "r²SCAN-D4": 2.02, "B2GP-PLYP-D3(BJ)": 2.03, "CCSD(T)": 1.87}, {"member": "e⁻ + HfCl3(NH2) → HfCl3 + NH2⁻ (X = NH2, amido)", "ωB97M-V": 3.99, "PBE0-D3(BJ)": 4.0, "r²SCAN-D4": 3.96, "B2GP-PLYP-D3(BJ)": 4.02, "CCSD(T)": 3.9}, {"member": "e⁻ + HfCl3(NHMe) → HfCl3 + NHMe⁻ (X = NHMe, methylamido)", "ωB97M-V": 4.03, "PBE0-D3(BJ)": 4.03, "r²SCAN-D4": 3.98, "B2GP-PLYP-D3(BJ)": 4.13, "CCSD(T)": 4.0}, {"member": "e⁻ + HfCl3(NHtBu) → HfCl3 + NHtBu⁻ (X = NHtBu, tert-butylamido)", "ωB97M-V": 3.83, "PBE0-D3(BJ)": 3.83, "r²SCAN-D4": 3.73, "B2GP-PLYP-D3(BJ)": 3.93}, {"member": "e⁻ + HfCl3(NMe2) → HfCl3 + NMe2⁻ (X = NMe2, dimethylamido)", "ωB97M-V": 3.74, "PBE0-D3(BJ)": 3.7, "r²SCAN-D4": 3.62, "B2GP-PLYP-D3(BJ)": 3.87, "CCSD(T)": 3.76}, {"member": "e⁻ + HfCl3(NEtMe) → HfCl3 + NEtMe⁻ (X = NEtMe, ethylmethylamido)", "ωB97M-V": 3.65, "PBE0-D3(BJ)": 3.62, "r²SCAN-D4": 3.53, "B2GP-PLYP-D3(BJ)": 3.78}, {"member": "e⁻ + HfCl3(NEt2) → HfCl3 + NEt2⁻ (X = NEt2, diethylamido)", "ωB97M-V": 3.56, "PBE0-D3(BJ)": 3.53, "r²SCAN-D4": 3.42, "B2GP-PLYP-D3(BJ)": 3.7}, {"member": "e⁻ + HfCl3(NiPr2) → HfCl3 + NiPr2⁻ (X = NiPr2, diisopropylamido)", "ωB97M-V": 3.6, "PBE0-D3(BJ)": 3.57, "r²SCAN-D4": 3.44, "B2GP-PLYP-D3(BJ)": 3.75}, {"member": "e⁻ + HfCl3(NC4H8) → HfCl3 + NC4H8⁻ (X = NC4H8, pyrrolidino)", "ωB97M-V": 3.69, "PBE0-D3(BJ)": 3.66, "r²SCAN-D4": 3.54, "B2GP-PLYP-D3(BJ)": 3.81}, {"member": "e⁻ + HfCl3(NSi2H6) → HfCl3 + NSi2H6⁻ (X = NSi2H6, disilylamido)", "note": "HfCl3(NSi2H6) has 1 further Hf–Si contact at a bonding distance (2.94 Å).", "ωB97M-V": 2.04, "PBE0-D3(BJ)": 2.05, "r²SCAN-D4": 1.95, "B2GP-PLYP-D3(BJ)": 2.29, "CCSD(T)": 2.05}, {"member": "e⁻ + HfCl3(hmds) → HfCl3 + hmds⁻ (X = hmds, bis(trimethylsilyl)amido)", "ωB97M-V": 2.46, "PBE0-D3(BJ)": 2.5, "r²SCAN-D4": 2.34, "B2GP-PLYP-D3(BJ)": 2.68}, {"member": "e⁻ + HfCl3(OH) → HfCl3 + OH⁻ (X = OH, hydroxo)", "ωB97M-V": 4.08, "PBE0-D3(BJ)": 4.05, "r²SCAN-D4": 4.06, "B2GP-PLYP-D3(BJ)": 4.07, "CCSD(T)": 4.02}, {"member": "e⁻ + HfCl3(OMe) → HfCl3 + OCH3⁻ (X = OMe, methoxo)", "ωB97M-V": 3.88, "PBE0-D3(BJ)": 3.8, "r²SCAN-D4": 3.8, "B2GP-PLYP-D3(BJ)": 3.98, "CCSD(T)": 3.91}, {"member": "e⁻ + HfCl3(OEt) → HfCl3 + OEt⁻ (X = OEt, ethoxo)", "ωB97M-V": 3.79, "PBE0-D3(BJ)": 3.72, "r²SCAN-D4": 3.69, "B2GP-PLYP-D3(BJ)": 3.89, "CCSD(T)": 3.81}, {"member": "e⁻ + HfCl3(OiPr) → HfCl3 + OiPr⁻ (X = OiPr, isopropoxo)", "ωB97M-V": 3.74, "PBE0-D3(BJ)": 3.68, "r²SCAN-D4": 3.63, "B2GP-PLYP-D3(BJ)": 3.84}, {"member": "e⁻ + HfCl3(OtBu) → HfCl3 + OtBu⁻ (X = OtBu, tert-butoxo)", "ωB97M-V": 3.75, "PBE0-D3(BJ)": 3.71, "r²SCAN-D4": 3.65, "B2GP-PLYP-D3(BJ)": 3.87}, {"member": "e⁻ + HfCl3(OCH2CF3) → HfCl3 + OCH2CF3⁻ (X = OCH2CF3, 2,2,2-trifluoroethoxo)", "ωB97M-V": 2.92, "PBE0-D3(BJ)": 2.86, "r²SCAN-D4": 2.84, "B2GP-PLYP-D3(BJ)": 3.01}, {"member": "e⁻ + HfCl3(OPh) → HfCl3 + OPh⁻ (X = OPh, phenoxo)", "ωB97M-V": 2.39, "PBE0-D3(BJ)": 2.32, "r²SCAN-D4": 2.29, "B2GP-PLYP-D3(BJ)": 2.49}, {"member": "e⁻ + HfCl3(OSiH3) → HfCl3 + SiH3O⁻ (X = OSiH3, siloxo)", "ωB97M-V": 2.91, "PBE0-D3(BJ)": 2.87, "r²SCAN-D4": 2.84, "B2GP-PLYP-D3(BJ)": 3.04, "CCSD(T)": 2.92}, {"member": "e⁻ + HfCl3(OSiMe3) → HfCl3 + OSiMe3⁻ (X = OSiMe3, trimethylsiloxo)", "ωB97M-V": 3.29, "PBE0-D3(BJ)": 3.3, "r²SCAN-D4": 3.25, "B2GP-PLYP-D3(BJ)": 3.4}, {"member": "e⁻ + HfCl3(SMe) → HfCl3 + SMe⁻ (X = SMe, methanethiolato)", "ωB97M-V": 2.06, "PBE0-D3(BJ)": 2.13, "r²SCAN-D4": 2.11, "B2GP-PLYP-D3(BJ)": 2.23, "CCSD(T)": 2.07}, {"member": "e⁻ + HfCl3(StBu) → HfCl3 + StBu⁻ (X = StBu, tert-butanethiolato)", "ωB97M-V": 1.91, "PBE0-D3(BJ)": 2.0, "r²SCAN-D4": 1.94, "B2GP-PLYP-D3(BJ)": 2.11}, {"member": "e⁻ + HfCl3(O2CH) → HfCl3 + O2CH⁻ (X = O2CH, formato)", "ωB97M-V": 2.19, "PBE0-D3(BJ)": 2.08, "r²SCAN-D4": 2.12, "B2GP-PLYP-D3(BJ)": 2.22, "CCSD(T)": 2.21}, {"member": "e⁻ + HfCl3(OAc) → HfCl3 + OAc⁻ (X = OAc, acetato)", "ωB97M-V": 2.54, "PBE0-D3(BJ)": 2.44, "r²SCAN-D4": 2.48, "B2GP-PLYP-D3(BJ)": 2.58, "CCSD(T)": 2.54}, {"member": "e⁻ + HfCl3(acac) → HfCl3 + acac⁻ (X = acac, acetylacetonato)", "ωB97M-V": 2.87, "PBE0-D3(BJ)": 2.78, "r²SCAN-D4": 2.79, "B2GP-PLYP-D3(BJ)": 2.99}, {"member": "e⁻ + HfCl3(Me-amd) → HfCl3 + Me-amd⁻ (X = Me-amd, N,N'-dimethylacetamidinato)", "ωB97M-V": 3.52, "PBE0-D3(BJ)": 3.48, "r²SCAN-D4": 3.37, "B2GP-PLYP-D3(BJ)": 3.67}, {"member": "e⁻ + HfCl3(dmp) → HfCl3 + dmp⁻ (X = dmp, 3-dimethylaminopropyl)", "ωB97M-V": 4.18, "PBE0-D3(BJ)": 4.14, "r²SCAN-D4": 4.0, "B2GP-PLYP-D3(BJ)": 4.34}], "agreement": {"margin": 0.05, "all methods": {"on_each_member's_sign": {"agree": 46, "disagree": 0, "too_close_to_tell": 1}, "on_each_pair's_order": {"agree": 1015, "disagree": 14, "too_close_to_tell": 52}}, "PBE0-D3(BJ) against ωB97M-V": {"on_each_member's_sign": {"agree": 47, "disagree": 0}, "on_each_pair's_order": {"agree": 1033, "disagree": 2, "too_close_to_tell": 46}, "mean_difference": 0.00234, "mean_absolute_difference_as_percent_of_the_mean_size": 1.9, "mean_absolute_difference_in_changes_between_members_as_percent_of_their_mean_size": 6.3}, "r²SCAN-D4 against ωB97M-V": {"on_each_member's_sign": {"agree": 47, "disagree": 0}, "on_each_pair's_order": {"agree": 1029, "disagree": 5, "too_close_to_tell": 47}, "mean_difference": -0.0545, "mean_absolute_difference_as_percent_of_the_mean_size": 2.8, "mean_absolute_difference_in_changes_between_members_as_percent_of_their_mean_size": 7.7}, "B2GP-PLYP-D3(BJ) against ωB97M-V": {"on_each_member's_sign": {"agree": 46, "disagree": 0, "too_close_to_tell": 1}, "on_each_pair's_order": {"agree": 1038, "disagree": 2, "too_close_to_tell": 41}, "mean_difference": 0.126, "mean_absolute_difference_as_percent_of_the_mean_size": 4.5, "mean_absolute_difference_in_changes_between_members_as_percent_of_their_mean_size": 6.4}, "CCSD(T) against ωB97M-V": {"on_each_member's_sign": {"agree": 23, "disagree": 0}, "on_each_pair's_order": {"agree": 245, "disagree": 0, "too_close_to_tell": 8}, "mean_difference": -0.00565, "mean_absolute_difference_as_percent_of_the_mean_size": 1.2, "mean_absolute_difference_in_changes_between_members_as_percent_of_their_mean_size": 3.8}}}, {"quantity": "the threshold at 0 K of dissociative ionisation, in eV", "methods_and_checks": ["A threshold is the least energy that an electron has to bring for the parts at rest, with no barrier or resonance calculated, and a negative one means that the step gives out energy. Single points in PySCF, in a triple-zeta basis with diffuse functions (quadruple zeta for CCSD(T)), on ωB97X-D3(BJ) structures, with a shared spin–orbit shift and, unless the value is vertical, zero-point energy. A member may never have been made. Each ion has the lowest form that any start reached. Other isomers weren't searched for, and may lie lower. The check that follows covers only the members that are marked as within it. On 16 measured thresholds of dissociative ionisation (of halomethanes, three hydrides and three carbonyls), ωB97M-V is off by a mean of 0.25 eV (2.1%), which passes the limit of 3% that was set beforehand, as do its trends."], "members": [{"member": "e⁻ + HfCpCl3 → HfCl3⁺ + Cp + 2 e⁻ (X = Cp)", "ωB97M-V": 12.33, "PBE0-D3(BJ)": 12.19, "r²SCAN-D4": 12.09, "B2GP-PLYP-D3(BJ)": 12.45}, {"member": "e⁻ + HfHCl3 → HfCl3⁺ + H + 2 e⁻ (X = H)", "ωB97M-V": 11.06, "PBE0-D3(BJ)": 10.88, "r²SCAN-D4": 10.94, "B2GP-PLYP-D3(BJ)": 10.94, "CCSD(T)": 11.05}, {"member": "e⁻ + HfMeCl3 → HfCl3⁺ + CH3 + 2 e⁻ (X = Me)", "ωB97M-V": 11.19, "PBE0-D3(BJ)": 11.06, "r²SCAN-D4": 10.97, "B2GP-PLYP-D3(BJ)": 11.11, "CCSD(T)": 11.14}, {"member": "e⁻ + HfEtCl3 → HfCl3⁺ + C2H5 + 2 e⁻ (X = Et)", "ωB97M-V": 10.97, "PBE0-D3(BJ)": 10.84, "r²SCAN-D4": 10.75, "B2GP-PLYP-D3(BJ)": 10.95, "CCSD(T)": 10.96}, {"member": "e⁻ + Hf(iPr)Cl3 → HfCl3⁺ + iPr + 2 e⁻ (X = iPr, isopropyl)", "ωB97M-V": 10.82, "PBE0-D3(BJ)": 10.68, "r²SCAN-D4": 10.59, "B2GP-PLYP-D3(BJ)": 10.83, "CCSD(T)": 10.85}, {"member": "e⁻ + Hf(tBu)Cl3 → HfCl3⁺ + tBu + 2 e⁻ (X = tBu, tert-butyl)", "ωB97M-V": 10.77, "PBE0-D3(BJ)": 10.6, "r²SCAN-D4": 10.51, "B2GP-PLYP-D3(BJ)": 10.82}, {"member": "e⁻ + Hf(CH2tBu)Cl3 → HfCl3⁺ + CH2tBu + 2 e⁻ (X = CH2tBu, neopentyl)", "ωB97M-V": 11.09, "PBE0-D3(BJ)": 10.94, "r²SCAN-D4": 10.84, "B2GP-PLYP-D3(BJ)": 11.07}, {"member": "e⁻ + Hf(CH2SiMe3)Cl3 → HfCl3⁺ + CH2SiMe3 + 2 e⁻ (X = CH2SiMe3, trimethylsilylmethyl)", "ωB97M-V": 11.36, "PBE0-D3(BJ)": 11.25, "r²SCAN-D4": 11.14, "B2GP-PLYP-D3(BJ)": 11.38}, {"member": "e⁻ + Hf(CH2Ph)Cl3 → HfCl3⁺ + CH2Ph + 2 e⁻ (X = CH2Ph, benzyl)", "note": "Hf(CH2Ph)Cl3 has 1 further Hf–C contact at a bonding distance (2.53 Å). In the reference determinant of B2GP-PLYP-D3(BJ), CH2Ph is a mixture of spins (⟨S²⟩ is 0.95, against 0.75 for a pure doublet), which makes B2GP-PLYP-D3(BJ) less sure.", "ωB97M-V": 10.83, "PBE0-D3(BJ)": 10.68, "r²SCAN-D4": 10.57, "B2GP-PLYP-D3(BJ)": 11.03}, {"member": "e⁻ + Hf(CF3)Cl3 → HfCl3⁺ + CF3 + 2 e⁻ (X = CF3, trifluoromethyl)", "ωB97M-V": 11.01, "PBE0-D3(BJ)": 10.76, "r²SCAN-D4": 10.76, "B2GP-PLYP-D3(BJ)": 10.89}, {"member": "e⁻ + Hf(vinyl)Cl3 → HfCl3⁺ + C2H3 + 2 e⁻ (X = vinyl, vinyl)", "ωB97M-V": 11.53, "PBE0-D3(BJ)": 11.4, "r²SCAN-D4": 11.31, "B2GP-PLYP-D3(BJ)": 11.55, "CCSD(T)": 11.51}, {"member": "e⁻ + HfPhCl3 → HfCl3⁺ + Ph + 2 e⁻ (X = Ph)", "ωB97M-V": 11.64, "PBE0-D3(BJ)": 11.51, "r²SCAN-D4": 11.41, "B2GP-PLYP-D3(BJ)": 11.74}, {"member": "e⁻ + Hf(SiH3)Cl3 → HfCl3⁺ + SiH3 + 2 e⁻ (X = SiH3, silyl)", "ωB97M-V": 10.45, "PBE0-D3(BJ)": 10.36, "r²SCAN-D4": 10.28, "B2GP-PLYP-D3(BJ)": 10.46, "CCSD(T)": 10.45}, {"member": "e⁻ + Hf(SiMe3)Cl3 → HfCl3⁺ + SiMe3 + 2 e⁻ (X = SiMe3, trimethylsilyl)", "ωB97M-V": 10.53, "PBE0-D3(BJ)": 10.4, "r²SCAN-D4": 10.3, "B2GP-PLYP-D3(BJ)": 10.55}, {"member": "e⁻ + Hf(SiCl3)Cl3 → HfCl3⁺ + SiCl3 + 2 e⁻ (X = SiCl3, trichlorosilyl)", "ωB97M-V": 10.58, "PBE0-D3(BJ)": 10.47, "r²SCAN-D4": 10.36, "B2GP-PLYP-D3(BJ)": 10.63}, {"member": "e⁻ + Hf(GeH3)Cl3 → HfCl3⁺ + GeH3 + 2 e⁻ (X = GeH3, germyl)", "ωB97M-V": 10.4, "PBE0-D3(BJ)": 10.37, "r²SCAN-D4": 10.33, "B2GP-PLYP-D3(BJ)": 10.53, "CCSD(T)": 10.46}, {"member": "e⁻ + HfFCl3 → HfCl3⁺ + F + 2 e⁻ (X = F)", "ωB97M-V": 14.63, "PBE0-D3(BJ)": 14.46, "r²SCAN-D4": 14.64, "B2GP-PLYP-D3(BJ)": 14.61, "CCSD(T)": 14.66}, {"member": "e⁻ + HfCl4 → HfCl3⁺ + Cl + 2 e⁻ (X = Cl)", "ωB97M-V": 13.0, "PBE0-D3(BJ)": 12.93, "r²SCAN-D4": 13.02, "B2GP-PLYP-D3(BJ)": 13.01, "CCSD(T)": 13.0}, {"member": "e⁻ + HfCl3Br → HfCl3⁺ + Br + 2 e⁻ (X = Br)", "ωB97M-V": 12.23, "PBE0-D3(BJ)": 12.26, "r²SCAN-D4": 12.35, "B2GP-PLYP-D3(BJ)": 12.36, "CCSD(T)": 12.31}, {"member": "e⁻ + HfCl3I → HfCl3⁺ + I + 2 e⁻ (X = I)", "ωB97M-V": 11.37, "PBE0-D3(BJ)": 11.45, "r²SCAN-D4": 11.48, "B2GP-PLYP-D3(BJ)": 11.59, "CCSD(T)": 11.45}, {"member": "e⁻ + HfCl3(NCO) → HfCl3⁺ + NCO + 2 e⁻ (X = NCO, isocyanato)", "ωB97M-V": 13.2, "PBE0-D3(BJ)": 13.15, "r²SCAN-D4": 13.14, "B2GP-PLYP-D3(BJ)": 13.38, "CCSD(T)": 13.25}, {"member": "e⁻ + HfCl3(NH2) → HfCl3⁺ + NH2 + 2 e⁻ (X = NH2, amido)", "ωB97M-V": 12.44, "PBE0-D3(BJ)": 12.3, "r²SCAN-D4": 12.27, "B2GP-PLYP-D3(BJ)": 12.42, "CCSD(T)": 12.43}, {"member": "e⁻ + HfCl3(NHMe) → HfCl3⁺ + NHMe + 2 e⁻ (X = NHMe, methylamido)", "ωB97M-V": 12.2, "PBE0-D3(BJ)": 12.05, "r²SCAN-D4": 12.01, "B2GP-PLYP-D3(BJ)": 12.24, "CCSD(T)": 12.24}, {"member": "e⁻ + HfCl3(NHtBu) → HfCl3⁺ + NHtBu + 2 e⁻ (X = NHtBu, tert-butylamido)", "ωB97M-V": 12.34, "PBE0-D3(BJ)": 12.19, "r²SCAN-D4": 12.14, "B2GP-PLYP-D3(BJ)": 12.41}, {"member": "e⁻ + HfCl3(NMe2) → HfCl3⁺ + NMe2 + 2 e⁻ (X = NMe2, dimethylamido)", "ωB97M-V": 11.99, "PBE0-D3(BJ)": 11.85, "r²SCAN-D4": 11.8, "B2GP-PLYP-D3(BJ)": 12.09, "CCSD(T)": 12.08}, {"member": "e⁻ + HfCl3(NEtMe) → HfCl3⁺ + NEtMe + 2 e⁻ (X = NEtMe, ethylmethylamido)", "ωB97M-V": 12.0, "PBE0-D3(BJ)": 11.86, "r²SCAN-D4": 11.81, "B2GP-PLYP-D3(BJ)": 12.11}, {"member": "e⁻ + HfCl3(NEt2) → HfCl3⁺ + NEt2 + 2 e⁻ (X = NEt2, diethylamido)", "ωB97M-V": 12.0, "PBE0-D3(BJ)": 11.86, "r²SCAN-D4": 11.8, "B2GP-PLYP-D3(BJ)": 12.13}, {"member": "e⁻ + HfCl3(NiPr2) → HfCl3⁺ + NiPr2 + 2 e⁻ (X = NiPr2, diisopropylamido)", "ωB97M-V": 12.11, "PBE0-D3(BJ)": 11.96, "r²SCAN-D4": 11.87, "B2GP-PLYP-D3(BJ)": 12.24}, {"member": "e⁻ + HfCl3(NC4H8) → HfCl3⁺ + NC4H8 + 2 e⁻ (X = NC4H8, pyrrolidino)", "ωB97M-V": 11.97, "PBE0-D3(BJ)": 11.82, "r²SCAN-D4": 11.76, "B2GP-PLYP-D3(BJ)": 12.1}, {"member": "e⁻ + HfCl3(NSi2H6) → HfCl3⁺ + NSi2H6 + 2 e⁻ (X = NSi2H6, disilylamido)", "note": "HfCl3(NSi2H6) has 1 further Hf–Si contact at a bonding distance (2.94 Å).", "ωB97M-V": 12.79, "PBE0-D3(BJ)": 12.66, "r²SCAN-D4": 12.58, "B2GP-PLYP-D3(BJ)": 12.99, "CCSD(T)": 12.88}, {"member": "e⁻ + HfCl3(hmds) → HfCl3⁺ + hmds + 2 e⁻ (X = hmds, bis(trimethylsilyl)amido)", "ωB97M-V": 12.84, "PBE0-D3(BJ)": 12.69, "r²SCAN-D4": 12.56, "B2GP-PLYP-D3(BJ)": 13.06}, {"member": "e⁻ + HfCl3(OH) → HfCl3⁺ + OH + 2 e⁻ (X = OH, hydroxo)", "ωB97M-V": 13.56, "PBE0-D3(BJ)": 13.38, "r²SCAN-D4": 13.45, "B2GP-PLYP-D3(BJ)": 13.56, "CCSD(T)": 13.6}, {"member": "e⁻ + HfCl3(OMe) → HfCl3⁺ + OCH3 + 2 e⁻ (X = OMe, methoxo)", "ωB97M-V": 13.12, "PBE0-D3(BJ)": 12.93, "r²SCAN-D4": 12.96, "B2GP-PLYP-D3(BJ)": 13.23, "CCSD(T)": 13.25}, {"member": "e⁻ + HfCl3(OEt) → HfCl3⁺ + OEt + 2 e⁻ (X = OEt, ethoxo)", "note": "OEt keeps 1 imaginary mode, of up to 64i cm⁻¹, which pushing the atoms that way didn't remove.", "ωB97M-V": 13.12, "PBE0-D3(BJ)": 12.93, "r²SCAN-D4": 12.96, "B2GP-PLYP-D3(BJ)": 13.25, "CCSD(T)": 13.27}, {"member": "e⁻ + HfCl3(OiPr) → HfCl3⁺ + OiPr + 2 e⁻ (X = OiPr, isopropoxo)", "ωB97M-V": 13.24, "PBE0-D3(BJ)": 13.05, "r²SCAN-D4": 13.08, "B2GP-PLYP-D3(BJ)": 13.37}, {"member": "e⁻ + HfCl3(OtBu) → HfCl3⁺ + OtBu + 2 e⁻ (X = OtBu, tert-butoxo)", "ωB97M-V": 13.31, "PBE0-D3(BJ)": 13.12, "r²SCAN-D4": 13.14, "B2GP-PLYP-D3(BJ)": 13.45}, {"member": "e⁻ + HfCl3(OCH2CF3) → HfCl3⁺ + OCH2CF3 + 2 e⁻ (X = OCH2CF3, 2,2,2-trifluoroethoxo)", "ωB97M-V": 13.15, "PBE0-D3(BJ)": 12.95, "r²SCAN-D4": 12.98, "B2GP-PLYP-D3(BJ)": 13.25}, {"member": "e⁻ + HfCl3(OPh) → HfCl3⁺ + OPh + 2 e⁻ (X = OPh, phenoxo)", "note": "In the reference determinant of B2GP-PLYP-D3(BJ), OPh is a mixture of spins (⟨S²⟩ is 0.97, against 0.75 for a pure doublet), which makes B2GP-PLYP-D3(BJ) less sure.", "ωB97M-V": 12.37, "PBE0-D3(BJ)": 12.23, "r²SCAN-D4": 12.22, "B2GP-PLYP-D3(BJ)": 12.64}, {"member": "e⁻ + HfCl3(OSiH3) → HfCl3⁺ + SiH3O + 2 e⁻ (X = OSiH3, siloxo)", "ωB97M-V": 13.86, "PBE0-D3(BJ)": 13.68, "r²SCAN-D4": 13.7, "B2GP-PLYP-D3(BJ)": 14.0, "CCSD(T)": 13.99}, {"member": "e⁻ + HfCl3(OSiMe3) → HfCl3⁺ + OSiMe3 + 2 e⁻ (X = OSiMe3, trimethylsiloxo)", "ωB97M-V": 13.96, "PBE0-D3(BJ)": 13.79, "r²SCAN-D4": 13.79, "B2GP-PLYP-D3(BJ)": 14.11}, {"member": "e⁻ + HfCl3(SMe) → HfCl3⁺ + SMe + 2 e⁻ (X = SMe, methanethiolato)", "ωB97M-V": 11.64, "PBE0-D3(BJ)": 11.57, "r²SCAN-D4": 11.59, "B2GP-PLYP-D3(BJ)": 11.71, "CCSD(T)": 11.68}, {"member": "e⁻ + HfCl3(StBu) → HfCl3⁺ + StBu + 2 e⁻ (X = StBu, tert-butanethiolato)", "ωB97M-V": 11.73, "PBE0-D3(BJ)": 11.68, "r²SCAN-D4": 11.68, "B2GP-PLYP-D3(BJ)": 11.84}, {"member": "e⁻ + HfCl3(O2CH) → HfCl3⁺ + O2CH + 2 e⁻ (X = O2CH, formato)", "ωB97M-V": 13.46, "PBE0-D3(BJ)": 13.16, "r²SCAN-D4": 13.1, "B2GP-PLYP-D3(BJ)": 13.59, "CCSD(T)": 13.59}, {"member": "e⁻ + HfCl3(OAc) → HfCl3⁺ + OAc + 2 e⁻ (X = OAc, acetato)", "ωB97M-V": 13.54, "PBE0-D3(BJ)": 13.21, "r²SCAN-D4": 13.12, "B2GP-PLYP-D3(BJ)": 13.5, "CCSD(T)": 13.59}, {"member": "e⁻ + HfCl3(acac) → HfCl3⁺ + acac + 2 e⁻ (X = acac, acetylacetonato)", "ωB97M-V": 13.37, "PBE0-D3(BJ)": 13.22, "r²SCAN-D4": 13.28, "B2GP-PLYP-D3(BJ)": 13.55}, {"member": "e⁻ + HfCl3(Me-amd) → HfCl3⁺ + Me-amd + 2 e⁻ (X = Me-amd, N,N'-dimethylacetamidinato)", "ωB97M-V": 12.98, "PBE0-D3(BJ)": 12.8, "r²SCAN-D4": 12.72, "B2GP-PLYP-D3(BJ)": 13.2}, {"member": "e⁻ + HfCl3(dmp) → HfCl3⁺ + dmp + 2 e⁻ (X = dmp, 3-dimethylaminopropyl)", "ωB97M-V": 11.99, "PBE0-D3(BJ)": 11.77, "r²SCAN-D4": 11.65, "B2GP-PLYP-D3(BJ)": 12.04}], "agreement": {"margin": 0.05, "all methods": {"on_each_member's_sign": {"agree": 47, "disagree": 0}, "on_each_pair's_order": {"agree": 1007, "disagree": 17, "too_close_to_tell": 57}}, "PBE0-D3(BJ) against ωB97M-V": {"on_each_member's_sign": {"agree": 47, "disagree": 0}, "on_each_pair's_order": {"agree": 1033, "disagree": 3, "too_close_to_tell": 45}, "mean_difference": -0.143, "mean_absolute_difference_as_percent_of_the_mean_size": 1.2, "mean_absolute_difference_in_changes_between_members_as_percent_of_their_mean_size": 5.7}, "r²SCAN-D4 against ωB97M-V": {"on_each_member's_sign": {"agree": 47, "disagree": 0}, "on_each_pair's_order": {"agree": 1025, "disagree": 10, "too_close_to_tell": 46}, "mean_difference": -0.176, "mean_absolute_difference_as_percent_of_the_mean_size": 1.5, "mean_absolute_difference_in_changes_between_members_as_percent_of_their_mean_size": 9.0}, "B2GP-PLYP-D3(BJ) against ωB97M-V": {"on_each_member's_sign": {"agree": 47, "disagree": 0}, "on_each_pair's_order": {"agree": 1026, "disagree": 5, "too_close_to_tell": 50}, "mean_difference": 0.0828, "mean_absolute_difference_as_percent_of_the_mean_size": 0.8, "mean_absolute_difference_in_changes_between_members_as_percent_of_their_mean_size": 8.3}, "CCSD(T) against ωB97M-V": {"on_each_member's_sign": {"agree": 23, "disagree": 0}, "on_each_pair's_order": {"agree": 245, "disagree": 0, "too_close_to_tell": 8}, "mean_difference": 0.0487, "mean_absolute_difference_as_percent_of_the_mean_size": 0.5, "mean_absolute_difference_in_changes_between_members_as_percent_of_their_mean_size": 4.6}}}, {"quantity": "the threshold at 0 K of dissociative attachment, with the electron on what remains, in eV", "methods_and_checks": ["A threshold is the least energy that an electron has to bring for the parts at rest, with no barrier or resonance calculated, and a negative one means that the step gives out energy. Single points in PySCF, in a triple-zeta basis with diffuse functions (quadruple zeta for CCSD(T)), on ωB97X-D3(BJ) structures, with a shared spin–orbit shift and, unless the value is vertical, zero-point energy. A member may never have been made. Each ion has the lowest form that any start reached. Other isomers weren't searched for, and may lie lower. Thresholds of attachment aren't checked against measurements."], "members": [{"member": "e⁻ + HfCpCl3 → HfCl3⁻ + Cp (X = Cp)", "ωB97M-V": 3.22, "PBE0-D3(BJ)": 3.24, "r²SCAN-D4": 3.21, "B2GP-PLYP-D3(BJ)": 3.36}, {"member": "e⁻ + HfHCl3 → HfCl3⁻ + H (X = H)", "ωB97M-V": 1.94, "PBE0-D3(BJ)": 1.93, "r²SCAN-D4": 2.06, "B2GP-PLYP-D3(BJ)": 1.86, "CCSD(T)": 1.81}, {"member": "e⁻ + HfMeCl3 → HfCl3⁻ + CH3 (X = Me)", "ωB97M-V": 2.07, "PBE0-D3(BJ)": 2.12, "r²SCAN-D4": 2.09, "B2GP-PLYP-D3(BJ)": 2.03, "CCSD(T)": 1.89}, {"member": "e⁻ + HfEtCl3 → HfCl3⁻ + C2H5 (X = Et)", "ωB97M-V": 1.86, "PBE0-D3(BJ)": 1.9, "r²SCAN-D4": 1.87, "B2GP-PLYP-D3(BJ)": 1.86, "CCSD(T)": 1.72}, {"member": "e⁻ + Hf(iPr)Cl3 → HfCl3⁻ + iPr (X = iPr, isopropyl)", "ωB97M-V": 1.7, "PBE0-D3(BJ)": 1.73, "r²SCAN-D4": 1.71, "B2GP-PLYP-D3(BJ)": 1.75, "CCSD(T)": 1.6}, {"member": "e⁻ + Hf(tBu)Cl3 → HfCl3⁻ + tBu (X = tBu, tert-butyl)", "ωB97M-V": 1.65, "PBE0-D3(BJ)": 1.65, "r²SCAN-D4": 1.63, "B2GP-PLYP-D3(BJ)": 1.74}, {"member": "e⁻ + Hf(CH2tBu)Cl3 → HfCl3⁻ + CH2tBu (X = CH2tBu, neopentyl)", "ωB97M-V": 1.98, "PBE0-D3(BJ)": 2.0, "r²SCAN-D4": 1.96, "B2GP-PLYP-D3(BJ)": 1.98}, {"member": "e⁻ + Hf(CH2SiMe3)Cl3 → HfCl3⁻ + CH2SiMe3 (X = CH2SiMe3, trimethylsilylmethyl)", "ωB97M-V": 2.25, "PBE0-D3(BJ)": 2.3, "r²SCAN-D4": 2.26, "B2GP-PLYP-D3(BJ)": 2.29}, {"member": "e⁻ + Hf(CH2Ph)Cl3 → HfCl3⁻ + CH2Ph (X = CH2Ph, benzyl)", "note": "Hf(CH2Ph)Cl3 has 1 further Hf–C contact at a bonding distance (2.53 Å). In the reference determinant of B2GP-PLYP-D3(BJ), CH2Ph is a mixture of spins (⟨S²⟩ is 0.95, against 0.75 for a pure doublet), which makes B2GP-PLYP-D3(BJ) less sure.", "ωB97M-V": 1.71, "PBE0-D3(BJ)": 1.73, "r²SCAN-D4": 1.69, "B2GP-PLYP-D3(BJ)": 1.94}, {"member": "e⁻ + Hf(CF3)Cl3 → HfCl3⁻ + CF3 (X = CF3, trifluoromethyl)", "ωB97M-V": 1.89, "PBE0-D3(BJ)": 1.81, "r²SCAN-D4": 1.88, "B2GP-PLYP-D3(BJ)": 1.81}, {"member": "e⁻ + Hf(vinyl)Cl3 → HfCl3⁻ + C2H3 (X = vinyl, vinyl)", "ωB97M-V": 2.41, "PBE0-D3(BJ)": 2.46, "r²SCAN-D4": 2.43, "B2GP-PLYP-D3(BJ)": 2.47, "CCSD(T)": 2.27}, {"member": "e⁻ + HfPhCl3 → HfCl3⁻ + Ph (X = Ph)", "ωB97M-V": 2.52, "PBE0-D3(BJ)": 2.56, "r²SCAN-D4": 2.52, "B2GP-PLYP-D3(BJ)": 2.66}, {"member": "e⁻ + Hf(SiH3)Cl3 → HfCl3⁻ + SiH3 (X = SiH3, silyl)", "ωB97M-V": 1.34, "PBE0-D3(BJ)": 1.42, "r²SCAN-D4": 1.4, "B2GP-PLYP-D3(BJ)": 1.38, "CCSD(T)": 1.2}, {"member": "e⁻ + Hf(SiMe3)Cl3 → HfCl3⁻ + SiMe3 (X = SiMe3, trimethylsilyl)", "ωB97M-V": 1.41, "PBE0-D3(BJ)": 1.46, "r²SCAN-D4": 1.42, "B2GP-PLYP-D3(BJ)": 1.47}, {"member": "e⁻ + Hf(SiCl3)Cl3 → HfCl3⁻ + SiCl3 (X = SiCl3, trichlorosilyl)", "ωB97M-V": 1.47, "PBE0-D3(BJ)": 1.52, "r²SCAN-D4": 1.48, "B2GP-PLYP-D3(BJ)": 1.55}, {"member": "e⁻ + Hf(GeH3)Cl3 → HfCl3⁻ + GeH3 (X = GeH3, germyl)", "ωB97M-V": 1.28, "PBE0-D3(BJ)": 1.42, "r²SCAN-D4": 1.45, "B2GP-PLYP-D3(BJ)": 1.44, "CCSD(T)": 1.21}, {"member": "e⁻ + HfFCl3 → HfCl3⁻ + F (X = F)", "ωB97M-V": 5.52, "PBE0-D3(BJ)": 5.51, "r²SCAN-D4": 5.76, "B2GP-PLYP-D3(BJ)": 5.52, "CCSD(T)": 5.42}, {"member": "e⁻ + HfCl4 → HfCl3⁻ + Cl (X = Cl)", "ωB97M-V": 3.89, "PBE0-D3(BJ)": 3.98, "r²SCAN-D4": 4.14, "B2GP-PLYP-D3(BJ)": 3.92, "CCSD(T)": 3.75}, {"member": "e⁻ + HfCl3Br → HfCl3⁻ + Br (X = Br)", "ωB97M-V": 3.11, "PBE0-D3(BJ)": 3.31, "r²SCAN-D4": 3.47, "B2GP-PLYP-D3(BJ)": 3.28, "CCSD(T)": 3.06}, {"member": "e⁻ + HfCl3I → HfCl3⁻ + I (X = I)", "ωB97M-V": 2.26, "PBE0-D3(BJ)": 2.5, "r²SCAN-D4": 2.6, "B2GP-PLYP-D3(BJ)": 2.5, "CCSD(T)": 2.2}, {"member": "e⁻ + HfCl3(NCO) → HfCl3⁻ + NCO (X = NCO, isocyanato)", "ωB97M-V": 4.09, "PBE0-D3(BJ)": 4.21, "r²SCAN-D4": 4.26, "B2GP-PLYP-D3(BJ)": 4.29, "CCSD(T)": 4.0}, {"member": "e⁻ + HfCl3(NH2) → HfCl3⁻ + NH2 (X = NH2, amido)", "ωB97M-V": 3.33, "PBE0-D3(BJ)": 3.35, "r²SCAN-D4": 3.39, "B2GP-PLYP-D3(BJ)": 3.33, "CCSD(T)": 3.18}, {"member": "e⁻ + HfCl3(NHMe) → HfCl3⁻ + NHMe (X = NHMe, methylamido)", "ωB97M-V": 3.08, "PBE0-D3(BJ)": 3.1, "r²SCAN-D4": 3.13, "B2GP-PLYP-D3(BJ)": 3.16, "CCSD(T)": 2.99}, {"member": "e⁻ + HfCl3(NHtBu) → HfCl3⁻ + NHtBu (X = NHtBu, tert-butylamido)", "ωB97M-V": 3.23, "PBE0-D3(BJ)": 3.24, "r²SCAN-D4": 3.26, "B2GP-PLYP-D3(BJ)": 3.33}, {"member": "e⁻ + HfCl3(NMe2) → HfCl3⁻ + NMe2 (X = NMe2, dimethylamido)", "ωB97M-V": 2.87, "PBE0-D3(BJ)": 2.9, "r²SCAN-D4": 2.92, "B2GP-PLYP-D3(BJ)": 3.0, "CCSD(T)": 2.83}, {"member": "e⁻ + HfCl3(NEtMe) → HfCl3⁻ + NEtMe (X = NEtMe, ethylmethylamido)", "ωB97M-V": 2.88, "PBE0-D3(BJ)": 2.91, "r²SCAN-D4": 2.93, "B2GP-PLYP-D3(BJ)": 3.02}, {"member": "e⁻ + HfCl3(NEt2) → HfCl3⁻ + NEt2 (X = NEt2, diethylamido)", "ωB97M-V": 2.88, "PBE0-D3(BJ)": 2.91, "r²SCAN-D4": 2.92, "B2GP-PLYP-D3(BJ)": 3.04}, {"member": "e⁻ + HfCl3(NiPr2) → HfCl3⁻ + NiPr2 (X = NiPr2, diisopropylamido)", "ωB97M-V": 2.99, "PBE0-D3(BJ)": 3.01, "r²SCAN-D4": 2.99, "B2GP-PLYP-D3(BJ)": 3.16}, {"member": "e⁻ + HfCl3(NC4H8) → HfCl3⁻ + NC4H8 (X = NC4H8, pyrrolidino)", "ωB97M-V": 2.85, "PBE0-D3(BJ)": 2.88, "r²SCAN-D4": 2.88, "B2GP-PLYP-D3(BJ)": 3.01}, {"member": "e⁻ + HfCl3(NSi2H6) → HfCl3⁻ + NSi2H6 (X = NSi2H6, disilylamido)", "note": "HfCl3(NSi2H6) has 1 further Hf–Si contact at a bonding distance (2.94 Å).", "ωB97M-V": 3.68, "PBE0-D3(BJ)": 3.71, "r²SCAN-D4": 3.7, "B2GP-PLYP-D3(BJ)": 3.91, "CCSD(T)": 3.64}, {"member": "e⁻ + HfCl3(hmds) → HfCl3⁻ + hmds (X = hmds, bis(trimethylsilyl)amido)", "ωB97M-V": 3.72, "PBE0-D3(BJ)": 3.74, "r²SCAN-D4": 3.68, "B2GP-PLYP-D3(BJ)": 3.97}, {"member": "e⁻ + HfCl3(OH) → HfCl3⁻ + OH (X = OH, hydroxo)", "ωB97M-V": 4.45, "PBE0-D3(BJ)": 4.43, "r²SCAN-D4": 4.57, "B2GP-PLYP-D3(BJ)": 4.48, "CCSD(T)": 4.36}, {"member": "e⁻ + HfCl3(OMe) → HfCl3⁻ + OCH3 (X = OMe, methoxo)", "ωB97M-V": 4.0, "PBE0-D3(BJ)": 3.98, "r²SCAN-D4": 4.08, "B2GP-PLYP-D3(BJ)": 4.15, "CCSD(T)": 4.0}, {"member": "e⁻ + HfCl3(OEt) → HfCl3⁻ + OEt (X = OEt, ethoxo)", "note": "OEt keeps 1 imaginary mode, of up to 64i cm⁻¹, which pushing the atoms that way didn't remove.", "ωB97M-V": 4.0, "PBE0-D3(BJ)": 3.98, "r²SCAN-D4": 4.08, "B2GP-PLYP-D3(BJ)": 4.17, "CCSD(T)": 4.02}, {"member": "e⁻ + HfCl3(OiPr) → HfCl3⁻ + OiPr (X = OiPr, isopropoxo)", "ωB97M-V": 4.12, "PBE0-D3(BJ)": 4.11, "r²SCAN-D4": 4.2, "B2GP-PLYP-D3(BJ)": 4.28}, {"member": "e⁻ + HfCl3(OtBu) → HfCl3⁻ + OtBu (X = OtBu, tert-butoxo)", "ωB97M-V": 4.19, "PBE0-D3(BJ)": 4.17, "r²SCAN-D4": 4.26, "B2GP-PLYP-D3(BJ)": 4.36}, {"member": "e⁻ + HfCl3(OCH2CF3) → HfCl3⁻ + OCH2CF3 (X = OCH2CF3, 2,2,2-trifluoroethoxo)", "ωB97M-V": 4.03, "PBE0-D3(BJ)": 4.0, "r²SCAN-D4": 4.1, "B2GP-PLYP-D3(BJ)": 4.17}, {"member": "e⁻ + HfCl3(OPh) → HfCl3⁻ + OPh (X = OPh, phenoxo)", "note": "In the reference determinant of B2GP-PLYP-D3(BJ), OPh is a mixture of spins (⟨S²⟩ is 0.97, against 0.75 for a pure doublet), which makes B2GP-PLYP-D3(BJ) less sure.", "ωB97M-V": 3.25, "PBE0-D3(BJ)": 3.28, "r²SCAN-D4": 3.34, "B2GP-PLYP-D3(BJ)": 3.56}, {"member": "e⁻ + HfCl3(OSiH3) → HfCl3⁻ + SiH3O (X = OSiH3, siloxo)", "ωB97M-V": 4.74, "PBE0-D3(BJ)": 4.73, "r²SCAN-D4": 4.82, "B2GP-PLYP-D3(BJ)": 4.92, "CCSD(T)": 4.74}, {"member": "e⁻ + HfCl3(OSiMe3) → HfCl3⁻ + OSiMe3 (X = OSiMe3, trimethylsiloxo)", "ωB97M-V": 4.85, "PBE0-D3(BJ)": 4.84, "r²SCAN-D4": 4.91, "B2GP-PLYP-D3(BJ)": 5.03}, {"member": "e⁻ + HfCl3(SMe) → HfCl3⁻ + SMe (X = SMe, methanethiolato)", "ωB97M-V": 2.52, "PBE0-D3(BJ)": 2.62, "r²SCAN-D4": 2.71, "B2GP-PLYP-D3(BJ)": 2.63, "CCSD(T)": 2.43}, {"member": "e⁻ + HfCl3(StBu) → HfCl3⁻ + StBu (X = StBu, tert-butanethiolato)", "ωB97M-V": 2.62, "PBE0-D3(BJ)": 2.73, "r²SCAN-D4": 2.8, "B2GP-PLYP-D3(BJ)": 2.76}, {"member": "e⁻ + HfCl3(O2CH) → HfCl3⁻ + O2CH (X = O2CH, formato)", "ωB97M-V": 4.35, "PBE0-D3(BJ)": 4.21, "r²SCAN-D4": 4.22, "B2GP-PLYP-D3(BJ)": 4.51, "CCSD(T)": 4.34}, {"member": "e⁻ + HfCl3(OAc) → HfCl3⁻ + OAc (X = OAc, acetato)", "ωB97M-V": 4.43, "PBE0-D3(BJ)": 4.26, "r²SCAN-D4": 4.24, "B2GP-PLYP-D3(BJ)": 4.41, "CCSD(T)": 4.34}, {"member": "e⁻ + HfCl3(acac) → HfCl3⁻ + acac (X = acac, acetylacetonato)", "ωB97M-V": 4.25, "PBE0-D3(BJ)": 4.27, "r²SCAN-D4": 4.4, "B2GP-PLYP-D3(BJ)": 4.47}, {"member": "e⁻ + HfCl3(Me-amd) → HfCl3⁻ + Me-amd (X = Me-amd, N,N'-dimethylacetamidinato)", "ωB97M-V": 3.87, "PBE0-D3(BJ)": 3.86, "r²SCAN-D4": 3.84, "B2GP-PLYP-D3(BJ)": 4.11}, {"member": "e⁻ + HfCl3(dmp) → HfCl3⁻ + dmp (X = dmp, 3-dimethylaminopropyl)", "ωB97M-V": 2.88, "PBE0-D3(BJ)": 2.82, "r²SCAN-D4": 2.77, "B2GP-PLYP-D3(BJ)": 2.96}], "agreement": {"margin": 0.05, "all methods": {"on_each_member's_sign": {"agree": 47, "disagree": 0}, "on_each_pair's_order": {"agree": 1011, "disagree": 18, "too_close_to_tell": 52}}, "PBE0-D3(BJ) against ωB97M-V": {"on_each_member's_sign": {"agree": 47, "disagree": 0}, "on_each_pair's_order": {"agree": 1034, "disagree": 3, "too_close_to_tell": 44}, "mean_difference": 0.0249, "mean_absolute_difference_as_percent_of_the_mean_size": 1.7, "mean_absolute_difference_in_changes_between_members_as_percent_of_their_mean_size": 5.8}, "r²SCAN-D4 against ωB97M-V": {"on_each_member's_sign": {"agree": 47, "disagree": 0}, "on_each_pair's_order": {"agree": 1027, "disagree": 10, "too_close_to_tell": 44}, "mean_difference": 0.0596, "mean_absolute_difference_as_percent_of_the_mean_size": 2.8, "mean_absolute_difference_in_changes_between_members_as_percent_of_their_mean_size": 9.0}, "B2GP-PLYP-D3(BJ) against ωB97M-V": {"on_each_member's_sign": {"agree": 47, "disagree": 0}, "on_each_pair's_order": {"agree": 1029, "disagree": 7, "too_close_to_tell": 45}, "mean_difference": 0.114, "mean_absolute_difference_as_percent_of_the_mean_size": 4.0, "mean_absolute_difference_in_changes_between_members_as_percent_of_their_mean_size": 8.3}, "CCSD(T) against ωB97M-V": {"on_each_member's_sign": {"agree": 23, "disagree": 0}, "on_each_pair's_order": {"agree": 245, "disagree": 0, "too_close_to_tell": 8}, "mean_difference": -0.0835, "mean_absolute_difference_as_percent_of_the_mean_size": 2.7, "mean_absolute_difference_in_changes_between_members_as_percent_of_their_mean_size": 4.5}}}]}